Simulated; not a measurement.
{"formula": "YInO3", "space_group": "Pnma", "property": "elastic stiffness", "method": {"name": "r²SCAN, from the stresses under strains of about 1% with the atoms relaxed, at 0 K", "program": "dft", "known_error": "In our tests of r²SCAN on semiconductors and insulators without moments, the bulk modulus was typically 6% from the measured one (167 crystals), and the shear modulus 4%, mostly too high (57)."}, "notes": ["The constants are the independent ones, in Voigt's notation, with x along a and y in the plane of a and b.", "The first three moduli are a polycrystal's, as Hill's means of Reuss's and Voigt's bounds, and they give the sound speeds and the Debye temperature. The hydrostatic bulk modulus is a single crystal's, in the limit of zero pressure. The minimum conductivity is Cahill's estimate of what vibrations alone would carry in the same solid fully disordered, at high temperature, and isn't the crystal's.", "An elastically stable crystal can still have unstable vibrations.", "The remaining notes are on the crystal's structure and ground state.", "The gap in r²SCAN is typically 20 to 30% too narrow, by our tests."], "caution": "The crystal's structure or ground state is in some doubt; see the notes after the results.", "structure": {"cell": {"a": 5.809, "b": 8.117, "c": 5.483}, "sites": [["Y", "4c", 0.065, 0.25, 0.4771], ["In", "4a", 0, 0, 0], ["O", "4c", 0.4309, 0.25, 0.6429], ["O", "8d", 0.1913, 0.5744, 0.6872]], "relaxed_in": "r²SCAN", "starting_structure": "a calculated one from the Materials Cloud three-dimensional crystals database, as copied in the data set Massive Atomic Diversity"}, "values": {"bulk_modulus_GPa": 165, "shear_modulus_GPa": 63.5, "young_modulus_GPa": 169, "poisson_ratio": 0.33, "elastically_stable": true, "elastic_constants_GPa": {"C11": 330, "C12": 135, "C13": 129, "C22": 181, "C23": 118, "C33": 267, "C44": 51.0, "C55": 65.9, "C66": 80.4}, "density_g_per_cm3": 6.47, "hydrostatic_bulk_modulus_GPa": 158, "bulk_modulus_bounds_GPa": [158, 171], "shear_modulus_bounds_GPa": [61.1, 65.8], "universal_anisotropy_index": 0.47, "bulk_over_shear_modulus": 2.6, "young_moduli_along_x_y_z_GPa": [220, 107, 183], "linear_compressibilities_along_x_y_z_per_TPa": [0.81, 3.83, 1.66], "longitudinal_sound_speed_km_per_s": 6.21, "transverse_sound_speed_km_per_s": 3.13, "mean_sound_speed_km_per_s": 3.51, "debye_temperature_K": 446, "minimum_lattice_thermal_conductivity_W_per_m_K": 1.3}, "ground_state": {"method": "r²SCAN", "program": "dft", "energy_above_hull_meV_per_atom": 44, "magnetic_order": "none"}, "notes_on_the_results": {"notes": ["The remaining notes are on the crystal's structure and ground state.", "Another structure of this formula, a measured one (COD 4031663) in space group P6_3cm, lies 40 meV per atom below the crystal."]}, "run_times": {"this_property": ["r²SCAN relaxation in a fixed cell for the elastic constants, 7 runs (20 atoms, 72 k-points): from 9 s (3 steps) to 54 s (6 steps) on 16 vCPUs, summing to 2.6 min."]}}